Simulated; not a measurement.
{"guest": "Mg", "face": "δ-Ni₂Si(100)", "about": "Mg in place of Si, from the face inwards. That bears on whether it gathers at the face of a growing film of Ni2Si, or is buried in it. The face was cut from the crystal with a = 5.02, b = 3.71, c = 7.04 Å, with Ni outermost.", "method": "Plane-wave PAW DFT in VASP 6.6.1, with its usual datasets at 450 eV. rev-vdW-DF2 made the structures, from the proposals of the learned potential PET-MAD. RPBE, BEEF-vdW and r²SCAN+rVV10 are single points on those, with all lengths scaled to each one's own lattice. The face is an ideal one, in a small cell with no other defect, and energies are electronic unless they say otherwise. The slab is Ni40Si20, 11.9 Å thick with its lowest 24 atoms held, in a cell of 0.52 nm² by 25.6 Å. Its k-mesh is 3×3 for structures and 4×5 shifted for energies, which are extrapolated from a Gaussian smearing of 0.2 eV, and have a dipole correction. The slab's runs have no spin, and each state was tested for a magnet from one start in rev-vdW-DF2. As the clean slab relaxed, an atom moved by 0.44 Å from the ideal cut. Against rev-vdW-DF2's, lengths are +1.2% in RPBE, +0.7% in BEEF-vdW, -0.9% in r²SCAN+rVV10. The guest is counted from solid Mg, and the atom that it replaces from solid Si, which needn't be in equilibrium with this compound.", "search": "One Si atom was replaced in each of 3 of its planes. At each site, PET-MAD relaxed 32 starts up to 1.5 Å off the site, and DFT the lowest one or two that stayed within 2.4 Å of it and left the other atoms on theirs. Any structure in which whole planes of the film had slid was set aside, even if lower, since these values are for the unfaulted film. The guest may be lower between the atoms, on top of the face, or where a neighbour has filled the site, none of which is sought here, and nor is any barrier.", "known_errors": ["Our check against measurements, mostly quoted ones, had only lone atoms in pure metals, with no halogen and only two on a lattice site. It added the interstitials' zero-point energies. For the deepest H's energy against the enthalpy of solution in the bulk, in 14 cases (H), rev-vdW-DF2 was off by a mean 0.11 eV (24% of their mean size), and by 21% in the changes between them, which met our mark. The first figure is 42% in RPBE, 52% in BEEF-vdW and 23% in r²SCAN+rVV10. For the face's state against the deepest, beside the enthalpy of segregation, in 15 cases (C, S, Si and H), rev-vdW-DF2 was off by a mean 0.29 eV (23% of their mean size), and by 56% in the changes between them, which missed our mark. The first figure is 25% in RPBE, 25% in BEEF-vdW and 30% in r²SCAN+rVV10. Those on a lattice site were off by 0.70 eV (50%) and 0.75 eV (79%), against measurements that we had marked beforehand as weak.", "In random samples, the differences between a case's states and tops moved by a mean 0.01 eV (1% of their mean size) and at most 0.10 eV, in 174 cases, with two more k-points each way in rev-vdW-DF2. Lone atoms' formation energies then moved by a mean 0.01 eV (1% of their mean size) and at most 0.14 eV, in 171 cases. The Bader charges' grid wasn't tested.", "Our DFT code, a second code with its own datasets, differed on the energies between states and tops by a mean 0.02 eV (1% of their mean size) and at most 0.14 eV, in 122 cases, and in r²SCAN+rVV10 by a mean 0.02 eV (1% of their mean size) and at most 0.15 eV, in 122 cases. It didn't repeat the formation energies.", "On lattice sites, a larger slab moved those differences in rev-vdW-DF2 by a mean 0.11 eV (13% of their mean size) and at most 0.53 eV, in 18 cases, and the formation energies by a mean 0.09 eV (5% of their mean size) and at most 0.59 eV, in 20 cases.", "Between the atoms, a larger slab moved those differences in rev-vdW-DF2 by a mean 0.08 eV (4% of their mean size) and at most 0.37 eV, in 9 cases, and the formation energies by a mean 0.05 eV (4% of their mean size) and at most 0.20 eV, in 9 cases.", "With three times the starts, on the same potential, 1 of 119 states and 1 of 15 tops were new or over 0.05 eV lower."], "sites": [{"site_under_the_outermost_atoms_Å": 0.6, "the_guest_lies": "in the site", "formation_energy_eV": {"rev-vdW-DF2": 1.3, "RPBE": 1.36, "BEEF-vdW": 1.26, "r²SCAN+rVV10": 1.6, "range": "0.34 eV, 25% of their mean size", "signs": "agree"}, "energy_over_that_at_3.5_Å_eV": {"rev-vdW-DF2": -0.08, "RPBE": -0.01, "BEEF-vdW": -0.05, "r²SCAN+rVV10": -0.02, "range": "0.07 eV, of values near zero", "signs": "too near zero to tell"}, "in_rev-vdW-DF2": {"move_off_the_site_Å": 0.54, "height_over_the_clean_face's_outermost_atoms_Å": -0.14, "nearest_neighbours_Å": {"Ni": [2.48, 2.48, 2.54, 2.54, 2.63, 2.7]}, "bader_charge_e": 1.39, "largest_move_of_a_film_atom_Å": 0.34, "it_and_its_neighbours_Å": "Mg 0.00 0.00 -0.14; Ni -0.13 2.39 -0.76; Ni 1.90 -1.46 -0.76; Ni -2.37 0.87 0.07; Ni -0.62 -2.45 0.07; Ni 1.79 0.95 -1.81; Ni -2.17 -1.14 -1.26"}}, {"site_under_the_outermost_atoms_Å": 3.1, "the_guest_lies": "in the site", "formation_energy_eV": {"rev-vdW-DF2": 1.52, "RPBE": 1.48, "BEEF-vdW": 1.4, "r²SCAN+rVV10": 1.76, "range": "0.36 eV, 23% of their mean size", "signs": "agree"}, "energy_over_that_at_3.5_Å_eV": {"rev-vdW-DF2": 0.14, "RPBE": 0.1, "BEEF-vdW": 0.09, "r²SCAN+rVV10": 0.14, "range": "0.05 eV, 43% of their mean size", "signs": "agree"}, "in_rev-vdW-DF2": {"move_off_the_site_Å": 0.03, "height_over_the_clean_face's_outermost_atoms_Å": -3.07, "nearest_neighbours_Å": {"Ni": [2.41, 2.42, 2.42, 2.45, 2.47, 2.47, 2.49, 2.56, 2.65, 2.65]}, "bader_charge_e": 1.48, "largest_move_of_a_film_atom_Å": 0.17, "it_and_its_neighbours_Å": "Mg 0.00 0.00 -3.07; Ni 2.13 1.12 -3.01; Ni -2.00 1.13 -3.82; Ni -0.19 -2.29 -3.82; Ni -2.06 -1.09 -2.32; Ni 1.56 -1.37 -1.72; Ni -0.25 2.06 -1.72; Ni -0.29 -0.16 -5.54; Ni -0.33 -0.17 -0.53; Ni 0.26 2.29 -4.38; Ni 2.04 -1.07 -4.38"}}, {"site_under_the_outermost_atoms_Å": 3.5, "the_guest_lies": "in the site", "formation_energy_eV": {"rev-vdW-DF2": 1.38, "RPBE": 1.37, "BEEF-vdW": 1.32, "r²SCAN+rVV10": 1.62, "range": "0.30 eV, 21% of their mean size", "signs": "agree"}, "in_rev-vdW-DF2": {"move_off_the_site_Å": 0.11, "height_over_the_clean_face's_outermost_atoms_Å": -3.63, "nearest_neighbours_Å": {"Ni": [2.41, 2.43, 2.44, 2.44, 2.45, 2.45, 2.48, 2.64, 2.64, 2.68]}, "bader_charge_e": 1.49, "largest_move_of_a_film_atom_Å": 0.24, "it_and_its_neighbours_Å": "Mg 0.00 0.00 -3.63; Ni 2.13 1.12 -3.69; Ni -0.41 -0.22 -1.24; Ni -2.05 1.10 -2.91; Ni -0.25 -2.32 -2.91; Ni 1.55 -1.44 -4.88; Ni -0.32 2.09 -4.88; Ni -2.08 -1.10 -4.40; Ni 2.01 -1.13 -2.34; Ni 0.20 2.30 -2.34; Ni -0.30 -0.16 -6.29"}}], "doubts": ["Some of these results are doubtful; see the notes after them."], "notes_on_the_results": {"doubts": ["The clean slab may be a magnet, as its test with spin gave no usable energy."]}, "run_times": ["rev-vdW-DF2 single points on a crystal at several volumes in VASP, 3 runs (2 to 12 atoms): 395 to 1,033 s each on 16 vCPUs (AMD EPYC).", "RPBE single points on a crystal at several volumes in VASP, 3 runs (2 to 12 atoms): 23 to 621 s each on 16 vCPUs (AMD EPYC).", "BEEF-vdW single points on a crystal at several volumes in VASP, 3 runs (2 to 12 atoms): 395 to 1,097 s each on 16 vCPUs (AMD EPYC).", "r²SCAN+rVV10 single points on a crystal at several volumes in VASP, 3 runs (2 to 12 atoms): 168 to 1,146 s each on 16 vCPUs (AMD EPYC).", "a search with the learned potential PET-MAD, 4 runs (60 atoms): 59 to 102 s each on 16 vCPUs (AMD EPYC, Intel Xeon).", "rev-vdW-DF2 relaxation of a slab in VASP, with the learned potential PET-MAD choosing the steps, 5 runs (60 atoms): 646 to 1,276 s each on 16 vCPUs (AMD EPYC, Intel Xeon).", "rev-vdW-DF2 single point on a slab in VASP, with Bader's charges by critic2, 4 runs (60 atoms): 460 to 833 s each on 16 vCPUs (AMD EPYC, Intel Xeon).", "RPBE, BEEF-vdW and r²SCAN+rVV10 single points on a slab in VASP, 4 runs (60 atoms): 2,437 to 3,651 s each on 16 vCPUs (AMD EPYC, Intel Xeon).", "rev-vdW-DF2 test for spin in VASP, 4 runs (60 atoms): 4,255 to 6,600 s each on 16 vCPUs (AMD EPYC, Intel Xeon)."]}